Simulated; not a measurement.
{"formula": "La2IrGa8", "space_group": "P4/mmm", "property": "orbital make-up of the electronic states", "method": {"name": "r²SCAN, with Löwdin's projections of the states", "program": "our DFT code", "known_error": "In our tests on 61 crystals, our DFT code and VASP agreed within 0.05 eV on a centre and 1 point on a share nine times in ten, but another choice of orbitals often changes a share by 10 to 60% of itself, and typically moves a centre by 0.1 eV, or by 0.3 for an early metal's d and 0.7 for a metal's p."}, "notes": ["Our DFT code projects the states on free atoms' orbitals, made orthogonal by Löwdin's method, and our own script averages over energy, so counts and shares are approximate.", "A shell's centre is the mean energy of the middle 80% of its filled states, over all its element's atoms, and its marks are the means around their 10% and 90% points. Its count includes its share of the bonds, so a formally empty shell has one too.", "Energies are from the Fermi level, and states are counted down to −12 eV, or −17 for La 5d, Ga 4s and Ga 4p. A shell may have gaps between its marks, so its centre is a mean and needn't be a level. Weight in a distant band can pull a mark far out, and the centre too.", "Densities of states are of both spins, and are converged to about 5%, except beside narrow peaks and in dips. Those at the Fermi level are averaged over about 0.1 eV, so beside a steep edge they take in its tail.", "The rest of the states lies in shells that aren't named, such as most elements' outer s, or in no orbital, as between the atoms. Most metals' empty p shells aren't projected on, so their neighbours' counts and shares take in part of that weight.", "The d shell of La is wide enough to take in part of the neighbours' states, so its weight in the filled states and at the Fermi level can be too high.", "The f shell of La is empty in the free atom, so its count is mixed in from other states, and its weight in the filled states and at the Fermi level depends much on the projection.", "These states are calculated without spin–orbit coupling, which would split Ir 5d."], "values": {"filled_shells": {"La 5d": {"electrons_per_atom": 2.6, "centre_eV": -2.64, "lower_mark_eV": -6.6, "upper_mark_eV": -0.6}, "La 4f": {"electrons_per_atom": 0.2, "centre_eV": -1.47, "lower_mark_eV": -4.7, "upper_mark_eV": -0.1}, "Ir 5d": {"electrons_per_atom": 8.0, "centre_eV": -3.14, "lower_mark_eV": -5.4, "upper_mark_eV": -1.4}, "Ga 4s": {"electrons_per_atom": 1.1, "centre_eV": -6.0, "lower_mark_eV": -8.8, "upper_mark_eV": -2.7}, "Ga 4p": {"electrons_per_atom": 1.9, "centre_eV": -3.17, "lower_mark_eV": -9.3, "upper_mark_eV": -0.7}}, "states_at_the_fermi_level_per_eV_per_atom": 0.34, "mean_states_per_eV_per_atom_in_ranges_from_the_fermi_level": {"−1.5 to 0 eV": 0.55, "−0.3 to 0 eV": 0.36, "0 to 0.3 eV": 0.33, "0 to 1.5 eV": 0.43}, "shares_at_the_fermi_level_percent": {"Ga 4p": 50, "La 5d": 21, "Ga 4s": 12, "Ir 5d": 8, "La 4f": 6, "the rest": 3}, "states_at_the_fermi_level_per_eV_per_atom_of_its_element": {"La 5d": 0.4, "La 4f": 0.11, "Ir 5d": 0.3, "Ga 4s": 0.056, "Ga 4p": 0.24}}, "structure": {"cell": {"a": 4.414, "c": 11.527}, "sites": [["La", "2g", 0, 0, 0.3033], ["Ir", "1a", 0, 0, 0], ["Ga", "2e", 0, 0.5, 0.5], ["Ga", "2h", 0.5, 0.5, 0.2931], ["Ga", "4i", 0, 0.5, 0.1146]], "relaxed_in": "r²SCAN", "starting_structure": "a calculated one from the Alexandria database"}, "ground_state": {"method": "r²SCAN", "program": "our DFT code", "energy_above_hull_meV_per_atom": 120, "magnetic_order": "none"}, "notes_on_the_results": {"notes": ["Within 1.5 eV of the Fermi level the density of states, per eV and atom and averaged over about 0.1 eV, is highest (0.91) at −1.40 eV. It stays above half of that from −2.08 to −0.78 eV, which reaches beyond those 1.5 eV. Within 1.5 eV of the Fermi level it is lowest (0.31) at +0.15 eV."]}, "run_times": {"this_property": ["Our DFT code, r²SCAN single point with density of states (11 atoms, 192 k-points, 1,350-point k-mesh for the density of states): 25 s on 16 vCPUs (AMD EPYC)."]}}